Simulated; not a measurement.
{"formula": "Ti2Sn(PO4)3", "space_group": "R-3c", "property": "relaxed structure and formation energy", "method": {"name": "r²SCAN+U (U = 1.4 eV on Ti)", "program": "dft", "known_error": "On oxides and halides with a U in our tests, it missed measured formation enthalpies by 0.03 eV per atom and volumes by 1% on average. Its competing phases and elements may have used any of our builds. Put on one zero, their energies agreed within 0.13 meV per atom in nine of ten, but about one magnetic run in fifty ended in another state."}, "notes": ["A learned potential took the relaxation's first steps, and DFT finished it. No distortion of lower symmetry was looked for, except any that an order of spins or orbitals brings, so the crystal may be unstable against one.", "The values with spin–orbit coupling rest on a further run, with no atom moved and the spins started along c. All the others leave it out.", "The hull is built from a list of measured and predicted phases of these elements, in the same method. Most of those were relaxed by a learned potential and then loosely by DFT, which in a few left the potential's cell as it was.", "The energies of the metals with a U, and of O₂, F₂ and Cl₂, each have a shift that is fitted to measured formation enthalpies.", "A label such as O1 counts that element's sites, in the structure's order.", "The formation energy is relative to Ti's fitted energy, grey Sn, black P (measured enthalpies usually start from red P or else from white P, which lies higher) and O₂'s fitted energy.", "Our list of phases has no other structure of this formula, so none was compared.", "The relaxed crystal is itself among the listed phases, one from the Materials Project.", "In our tests on six oxides and oxyhalides of Ti or V with one d electron, the gap in r²SCAN with a U was 0.1 to 0.7 eV too narrow in three, but about 0.8 too wide in the three whose measured gaps are only 0.1 to 0.2 eV.", "r²SCAN+U can choose the wrong magnetic order, or give one to a crystal that really has none.", "A U can give moments to a compound with one d electron that really has none, as it does the metal SrVO₃, and VO₂, whose ions really pair."], "caution": "Some of these results are doubtful; see the notes after them.", "values": {"formation_energy_eV_per_atom": -2.655, "energy_above_hull_meV_per_atom": 24, "band_gap_eV": 0.16, "gap_is_direct": false, "least_direct_gap_eV": 0.22, "density_g_per_cm3": 3.46, "volume_Å3_per_atom": 13.3, "magnetic_order": "ferromagnetic", "kind_of_order_is_decided_in_this_method": false, "net_moment_μB_per_formula_unit": 1.0, "formation_energy_with_spin_orbit_eV_per_atom": -2.653, "band_gap_with_spin_orbit_eV": 0.16, "dimensions_of_bonding": 3, "is_polar": false, "nearest_neighbours_Å": {"P–O": 1.53, "Ti–O": 1.93, "Sn–O": 2.52}, "neighbours": {"Ti": "6 O (3 at 1.93 and 3 at 2.05 Å) [TiO₆ octahedron, angles 81 to 95°]", "Sn": "6 O at 2.52 Å", "P": "4 O (2 at 1.53 and 2 at 1.54 Å)", "O1": "1 P at 1.53 Å and 1 Ti at 1.93 Å (P–O–Ti 153°)", "O2": "1 P at 1.54 Å, 1 Ti at 2.05 Å (P–O–Ti 143°) and 1 Sn at 2.52 Å"}, "shortest_distances_of_other_pairs_Å": {"Ti–Sn": 3.35}, "lowest_mixture_of_other_formulas": [{"formula": "Ti4Sn(PO4)6", "space_group": "R-3", "share_of_atoms": 0.972, "formation_energy_eV_per_atom": -2.755, "structure_is_by_analogy": true}, {"formula": "Sn", "share_of_atoms": 0.028}], "energy_above_that_mixture_meV_per_atom": 24}, "structure": {"cell": {"a": 8.596, "c": 22.45}, "sites": [["Ti", "12c", 0, 0, 0.149], ["Sn", "6b", 0, 0, 0], ["P", "18e", 0.2893, 0, 0.25], ["O", "36f", 0.0237, 0.2028, 0.1938], ["O", "36f", 0.0245, 0.19, 0.9112]], "relaxed_in": "r²SCAN+U (U = 1.4 eV on Ti)", "before_relaxation": {"source": "a calculated one from the Materials Project", "space_group": "R-3c", "cell": {"a": 8.668, "c": 22.616}, "sites": [["Ti", "12c", 0, 0, 0.1486], ["Sn", "6b", 0, 0, 0], ["P", "18e", 0.2881, 0, 0.25], ["O", "36f", 0.0193, 0.1994, 0.1935], ["O", "36f", 0.0259, 0.1909, 0.9123]]}}, "notes_on_the_results": {"notes": ["Through its 6 O, Ti shares a face with 1 Sn, and corners with 6 P. Through its 6 O, Sn shares faces with 2 Ti, and corners with 6 P. Through its 4 O, P shares corners with 4 Ti and 2 Sn.", "The magnetic order is undecided, since the lowest states are too close to rank with confidence.", "Occupations of the d shells' natural orbitals, out of 1 for each spin, with U = 1.4 eV on Ti: Ti, majority 0.58, 0.23 × 2, 0.13 × 2 and minority 0.23 × 2, 0.12 × 2, 0.09.", "The electrons with a U may settle in several states, and this is the lowest that a search found in this cell.", "The band gap is indirect, from Γ to the zone-boundary point k = (0, 0.5, 1). Both edges of the gap belong to the majority spin. The least direct gap within one spin lies at the zone-boundary point k = (0, 0.5, 1). Here k is in the reciprocal axes of the conventional cell.", "Spin–orbit coupling changes the gap by at most a third, and on average narrows the direct gaps by under a third of the least one, so the bands are taken not to be inverted by it."]}, "run_times": {"relaxation_and_ground_state": ["The learned potential PET-MAD, first guess at the structure, which DFT may not use (36 atoms): 19 s on 4 vCPUs (Intel Xeon).", "r²SCAN+U single point, 5 runs (36 atoms): from 18 s (16 k-points, spin-polarised, light settings) to 23 s (25 k-points, spin-polarised) on 4 vCPUs (AMD EPYC), summing to 1.7 min.", "r²SCAN+U single point, 17 runs (spin-polarised): from 11 s (36 atoms, 50 k-points, light settings) to 73 s (72 atoms, 64 k-points) on 16 vCPUs, summing to 8.9 min.", "r²SCAN+U search for the lowest filling of the orbitals, 2 runs (36 atoms, 9 k-points, spin-polarised, light settings): 20 s to 4.4 min each on 4 vCPUs (AMD EPYC).", "r²SCAN+U relaxation (36 atoms, 50 k-points, spin-polarised, 8 steps): 28 s on 16 vCPUs (AMD EPYC).", "r²SCAN+U single point with band energies, 5 runs (36 atoms, spin-polarised): from 19 s (3×3×3 k-mesh, bands at 13 k-points) to 54 s (128 k-points, bands at 51 k-points) on 16 vCPUs (AMD EPYC), summing to 2.7 min.", "r²SCAN+U+SOC single point with band energies, 2 runs (36 atoms, 3×3×3 k-mesh): 3.1 min (bands at 13 k-points) and 19 min (with a search for the band edges over many further k-points) on 16 vCPUs (AMD EPYC).", "Together these used 9.6 vCPU-hours."]}}